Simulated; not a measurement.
{"formula": "CrNi2B4", "space_group": "Immm", "property": "optical response and colour of a metal", "method": {"name": "r²SCAN", "program": "dft", "known_error": "In our tests on 21 metals, its reflectance near 633 nm missed the measured one by 4 percentage points in the median, but by 19 to 28 in copper, TiN and AuAl₂, and in an earlier test by 38 in VN."}, "notes": ["The spectrum is that of independent particles, without local fields or spin–orbit coupling. The free electrons' damping isn't calculated, but taken as 0.1 eV. The transitions between bands are smeared by 0.1 eV, and their lifetimes, which would smooth peaks and dips, are left out.", "A reflectance is a flat surface's at normal incidence, and the colour is that of its mirror reflection in daylight. They and ε are means over polarisations. The film is free-standing and has that mean ε, and the sunlight is AM1.5G. The sphere is far smaller than the wavelength, and a value for a range is a mean over photon energy.", "These are the figures of the magnetic order that is given, and can change much with that order. The plasma energy and colour can be far off if the moments are false.", "The lowest plasmon is taken as the first energy at which ε₁ rises through zero with an ε₂ under 2, or under 5 if that zero is sharp. The strongest peak of energy loss can lie far higher. Over 8 eV ε₁ often grazes zero, so the plasmon can be many eV wide, and another zero could have counted. Its energy hasn't been tested against measurement.", "The remaining notes are on the crystal's structure and ground state.", "r²SCAN puts the magnetic metals Cr, Fe and Co too low in energy beside many of their compounds, so one that has been made can seem unstable, most of all where that element is among its competing phases.", "r²SCAN can give a metal moments that are too large, or that the real one lacks, and can choose the wrong order."], "values": {"unscreened_plasma_energy_of_free_electrons_eV": 2.7, "least_unscreened_plasma_energy_over_polarisations_eV": 2.25, "polarisation_of_plasmon_and_onset": "along a", "lowest_plasmon_eV": 23.65, "interband_onset_eV": null, "reflectance_percent": {"450 nm": 48, "550 nm": 51, "633 nm": 52, "650 nm": 52}, "permittivity_at_633_nm": {"ε1": 4.3, "ε2": 21}, "interband_ε2": {"0.5 eV": 57, "0.75 eV": 44, "1 eV": 33, "1.25 eV": 24, "1.5 eV": 22, "2 eV": 21, "3 eV": 13, "5 eV": 8.6}, "colour_CIELAB": {"L*": 77, "a*": 1, "b*": 4, "C*": 4}, "sunlight_absorbed_by_an_opaque_piece_percent": 47, "daylight_through_a_10_nm_film_percent": 23, "width_of_hyperbolic_range_eV": 0.0, "absorption_of_a_small_sphere_in_water_um2_per_um3": {"400 to 700 nm": 14, "700 to 1350 nm": 5.2}, "mean_interband_ε2_from_800_to_2500_nm": 35}, "structure": {"cell": {"a": 2.99, "b": 2.946, "c": 12.463}, "sites": [["Cr", "2a", 0, 0, 0], ["Ni", "4j", 0.5, 0, 0.3109], ["B", "4i", 0, 0, 0.4308], ["B", "4j", 0.5, 0, 0.1437]], "relaxed_in": "r²SCAN", "starting_structure": "a calculated one, made by putting other elements into a structure from the Materials Project or the Crystallography Open Database and relaxing it with the learned potential PET-OMat"}, "ground_state": {"method": "r²SCAN", "program": "dft", "energy_above_hull_meV_per_atom": 11, "magnetic_order": "antiferromagnetic"}, "notes_on_the_results": {"notes": ["The free electrons' plasma energy is 2.70 eV (3.1 along a, 2.7 along b and 2.2 along c). The plasmon is given for light polarised along a, where the crystal conducts best. That polarisation's ε₁ first rises through zero at 0.78 eV, but with an ε₂ of 46 that is too damped to count as a plasmon. The lowest zero that is sharp, or has little loss, is the plasmon at 23.65 eV.", "For light polarised along a, the ε₂ of the transitions between bands is already over 1 at 0.3 eV, the lowest energy that is looked at, so no onset is given. A clear window, in which it stays under 1 just above the plasmon, is looked for only where the plasmon lies under 5 eV.", "At 633 nm, depending on the polarisation, it reflects 53% along a, 52% along b and 50% along c, a contrast of 3 points.", "The absorption of a small sphere of it in water has no strong, clear peak between 0.5 and 5 eV, but rises to 44 μm² per μm³ by 5 eV. The sphere's plasmon needs ε₁ near −3.5 and a small ε₂.", "From 6.49 eV to 8 eV, the highest that is looked at, ε₁ is negative for one polarisation and positive for another, and that is the widest of several such stretches. But to count as hyperbolic it has to be larger in size than ε₂ in both, and no such range is 0.05 eV wide. Within that stretch it comes nearest at 7.63 eV, where ε is −1.3 + 6.1i along a, 0.65 + 6.1i along b and 1.3 + 6.0i along c."]}, "run_times": {"this_property": ["r²SCAN single point with independent-particle optics (14 atoms, 768 k-points, 134 bands, k·p interpolation between the k-points, spin-polarised): 2.3 min on 16 vCPUs (AMD EPYC)."]}}